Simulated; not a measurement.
{"formula": "SrO", "space_group": "Fm-3m", "property": "spin–orbit splittings at the band edges", "method": {"name": "r²SCAN with spin–orbit coupling", "program": "dft", "known_error": "In our tests on 11 semiconductors with no atom heavier than tellurium, r²SCAN's split-off energies were typically 5% under the measured ones (in Carrier and Wei, arXiv:cond-mat/0403409), while its gaps are usually too narrow, and its spin splittings have had only one test against measurement (Sakano et al., arXiv:1205.3005)."}, "notes": ["The bands, and so the gap, were made self-consistent with spin–orbit coupling, with no atom moved.", "The crystal has an inversion, which with time reversal keeps every level twofold, so no band's spins are split.", "The remaining notes are on the crystal's structure and ground state.", "The gap in r²SCAN is typically 20 to 30% too narrow, by our tests."], "caution": "The crystal's structure or ground state is in some doubt; see the notes after the results.", "structure": {"cell": {"a": 5.16}, "sites": [["Sr", "4a", 0, 0, 0], ["O", "4b", 0.5, 0.5, 0.5]], "relaxed_in": "r²SCAN", "starting_structure": "a measured one from the Crystallography Open Database"}, "values": {"r²SCAN_gap_without_the_coupling_eV": 3.8, "r²SCAN_gap_with_the_coupling_eV": 3.78, "valence_top_at": "Γ", "conduction_bottom_at": "X", "valence_split_off_energy_eV": 0.06, "valence_spin_splitting_meV": 0, "valence_spin_splitting_coefficient_α_eV_Å": 0, "conduction_spin_splitting_meV": 0, "conduction_spin_splitting_coefficient_α_eV_Å": 0}, "measured": ["Measured: band gap 6.0 eV (NaCl type, approximate).", "Measured: band gap 5.7 eV.", "Measured: band gap 6.0 eV."], "ground_state": {"method": "r²SCAN", "program": "dft", "energy_above_hull_meV_per_atom": 0, "magnetic_order": "none"}, "notes_on_the_results": {"notes": ["Without the coupling, the valence edge at Γ is a threefold level. With it, the edge there is fourfold, counting spins, and a twofold level lies 60 meV lower, which is the split-off energy.", "Without the coupling, the conduction edge isn't a threefold level that lies clear of the other bands, so it gets no split-off energy.", "The remaining notes are on the crystal's structure and ground state.", "Learned potentials relaxed some other structures of this formula and put them higher, and DFT didn't calculate them, so one may still be lower."]}, "run_times": {"this_property": ["r²SCAN+SOC single point with band energies (2 atoms, 7×7×7 k-mesh, with a search for the band edges): 3 s on 4 vCPUs (Intel Xeon)."]}}